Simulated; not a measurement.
{"formula": "Pt7Al2Sn", "space_group": "I4/mmm", "property": "electric field gradients and quadrupole couplings", "method": {"name": "r²SCAN", "program": "dft", "known_error": "These runs use's own PAW data, which differ from the ground state's."}, "notes": ["The gradients are for atoms at rest. Vzz is the tensor's principal value of largest size. A coupling is the size of eQVzz/h, for the isotope's tabulated quadrupole moment Q (Stone, IAEA, INDC(NDS)-0833, 2021). A site's number counts its element's sites in the structure's order.", "Spin–orbit coupling is left out, which can move the gradients at and beside Pt and Sn. In our tests it moved some heavy elements' by next to nothing, and Bi's in Bi₂Se₃ by over half."], "caution": "Some of these results are doubtful; see the notes after them.", "values": {"sites": {"Pt1": {"Vzz_1e21_V_per_m2": -13.6, "asymmetry": 0.0, "Vzz_axis": "along c"}, "Pt2": {"Vzz_1e21_V_per_m2": 1.98, "asymmetry": 0.0, "Vzz_axis": "along c"}, "Pt3": {"Vzz_1e21_V_per_m2": -12.3, "asymmetry": 0.07, "Vzz_axis": "at right angles to c"}, "Al": {"Vzz_1e21_V_per_m2": 0.16, "asymmetry": 0.0, "isotope": "27Al", "quadrupole_coupling_size_MHz": 0.577, "highest_NQR_line_MHz": 0.173}, "Sn": {"Vzz_1e21_V_per_m2": -0.75, "asymmetry": 0.0}}}, "structure": {"cell": {"a": 4.056, "c": 19.681}, "sites": [["Pt", "2a", 0, 0, 0], ["Pt", "4d", 0, 0.5, 0.25], ["Pt", "8g", 0, 0.5, 0.1016], ["Al", "4e", 0, 0, 0.1763], ["Sn", "2b", 0, 0, 0.5]], "relaxed_in": "r²SCAN", "starting_structure": "a calculated one from the Alexandria database"}, "ground_state": {"method": "r²SCAN", "program": "dft", "energy_above_hull_meV_per_atom": 77, "magnetic_order": "none"}, "notes_on_the_results": {"notes": ["By Löwdin's projections in the DFT code, Pt1's d orbitals hold 9.11 electrons, and dxy + dx²−y² − (dxz + dyz)/2 − dz² is −0.01, with z along the axis of Vzz; Pt2's d orbitals hold 9.07 electrons, and dxy + dx²−y² − (dxz + dyz)/2 − dz² is −0.02, with z along the axis of Vzz; Pt3's d orbitals hold 9.08 electrons, and dxy + dx²−y² − (dxz + dyz)/2 − dz² is +0.05, with z along the axis of Vzz. These counts move charge from anions to cations, so they compare only between sites with like neighbours, and to about 0.03 electron. A positive imbalance makes Vzz more positive, but uneven p orbitals, which aren't counted, often outweigh it.", "The gradient at Pt1, Pt2 and Pt3 is what is left of large parts that cancel.", "At Al and Sn, a coarser mesh of k-points may change the gradient by up to a quarter, or by 0.04 × 10²¹ V/m² where it is small.", "We haven't compared a gradient at Pt1, Pt2 and Pt3 with measurement, so the known error doesn't cover it."]}, "run_times": {"this_property": ["r²SCAN single point with electric field gradients (10 atoms, 2,352 k-points): 50 s on 4 vCPUs (Intel Xeon).", "r²SCAN single point with electric field gradients on a coarser k-mesh as a check (10 atoms, 1,152 k-points): 66 s on 4 vCPUs (Intel Xeon).", "r²SCAN single point (10 atoms, 576 k-points): 45 s on 4 vCPUs (Intel Xeon).", "Together these used 11 vCPU-minutes."]}}